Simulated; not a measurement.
{"formula": "La2Zr2O7", "space_group": "C2/m", "property": "point defect", "of": {"defect": "interstitial La"}, "method": {"name": "r²SCAN supercell at one k-point, searched from several starting structures in PBEsol, corrected for its size, and set against HSE06's band edges", "program": "VASP 6.6.1, with our DFT code for the band edges and the permittivity, and pydefect 0.10.1 for the correction"}, "notes": ["Charges from +3 to −3 were calculated, in a supercell of 55 atoms whose images lie 9.9 Å apart. There, at one mean-value k-point, away from Γ, VASP relaxed 19 defect structures with PBEsol, and then, with r²SCAN, the best at each charge that the defect held. A relaxation stops, often at its first step in the second functional, once it is predicted to gain under 4 meV more in the first or 8 meV in the second, and that gain is counted. One that runs out of steps may have up to 50 meV left. The size correction (after Kumagai and Oba) uses a static permittivity of 10.1 to 15.3 by axis.", "The remaining notes are on the crystal's structure and ground state.", "The gap in r²SCAN is typically 20 to 30% too narrow, by our tests."], "caution": "Some of these results are doubtful; see the notes after them.", "structure": {"cell": {"a": 7.189, "b": 10.04, "c": 5.651, "beta": 100.51}, "sites": [["La", "4g", 0, 0.3072, 0], ["Zr", "4i", 0.2531, 0, 0.4023], ["O", "2c", 0, 0, 0.5], ["O", "4i", 0.4412, 0, 0.7195], ["O", "8j", 0.2327, 0.1642, 0.2057]], "relaxed_in": "r²SCAN", "starting_structure": "a calculated one from the Alexandria database"}, "values": {"host_band_gap_eV": 5.64, "stable_charges": [3, 2, 1, -2], "further_charges_may_be_stable": true, "transition_levels": [{"charges": "+3/+2", "above_valence_band_eV": 3.85, "below_conduction_band_eV": 1.79}, {"charges": "+2/+1", "above_valence_band_eV": 4.43, "below_conduction_band_eV": 1.21}, {"charges": "+1/-2", "above_valence_band_eV": 5.29, "below_conduction_band_eV": 0.35}], "formation_energy_with_fermi_level_at_valence_band_top_eV": {"+3": -9.2, "+2": -5.35, "+1": -0.92, "0": 4.5, "-1": 9.74, "-2": 14.94, "-3": 20.69}, "formation_energy_with_fermi_level_in_mid_gap_eV": -0.74, "growth_for_these_energies": {"favours_the_defect": "most", "chemical_potentials_from_elements_at_0_K_eV": {"La": -1.24}, "in_equilibrium_with": ["the phases into which the crystal would decompose, in its place", "solid ZrO₂ from the Materials Project", "solid La₄Zr₃O₁₂ (structure by analogy)", "solid ZrO (structure by analogy)"]}, "opposite_growth": {"chemical_potentials_from_elements_at_0_K_eV": {"La": -7.72}, "in_equilibrium_with": ["the phases into which the crystal would decompose, in its place", "O₂ gas at 1000 K and 1 bar", "solid ZrO₂ from the Materials Project", "solid La₄Zr₃O₁₂ (structure by analogy)"], "adds_to_formation_energy_eV": 6.47}, "unpaired_electrons": {"+3": 0, "+2": 1, "+1": 0, "-2": 1}, "capture_of_a_carrier": {"charge_before": 2, "captures": "hole", "zero_phonon_line_eV": 3.85, "relaxation_energy_eV": 0.74, "mean_phonon_energy_meV": 61, "huang_rhys_factor": 12.2, "classical_barrier_to_nonradiative_capture_eV": 3.27, "emission_peak_if_radiative_eV": 3.11, "emission_width_at_300_K_eV": 0.55}}, "ground_state": {"method": "r²SCAN", "program": "our DFT code", "energy_above_hull_meV_per_atom": 156, "magnetic_order": "none"}, "notes_on_the_results": {"notes": ["Aligned by the mean electrostatic potential, HSE06's valence-band top lies 0.69 eV below r²SCAN's, and its conduction-band bottom 0.34 eV above r²SCAN's, whose gap is 4.61 eV with the supercell's settings. Unless it is said below, a deep level stays put while those edges move, so its depth changes by that edge's shift.", "The level (+1/−2) takes more than one electron at once (negative U), and there the charge 0 lies 0.13 eV higher and −1 lies 0.09 eV higher.", "At a charge of +3, it has 6 O at 2.33 to 2.52 Å. At a charge of +2, with one unpaired electron and 64% of the atoms' spin on one La and one Zr, it has 6 O at 2.38 to 2.51 Å and 1 Zr at 2.88 Å. At a charge of +1, it has 6 O at 2.43 to 2.55 Å and 1 Zr at 2.83 Å. At a charge of −2, with one unpaired electron and 62% of the atoms' spin on one Zr and two La, it has 5 O at 2.46 to 2.79 Å and 1 Zr at 2.98 Å, and one O atom has moved 0.9 Å away from it.", "At a charge of −1 it or the atoms near it can rearrange, but the best such structure that was found misses being stable by 0.09 eV where it comes nearest: it has 6 O at 2.57 to 2.71 Å and 2 Zr at 2.75 to 2.87 Å.", "These energies put the crystal 99 meV per atom above its competing phases of other formulas, so it is taken as level with them, which narrows the chemical potentials' range or fixes them. From its element at 0 K, whatever else that would form, it costs 1.24 eV less.", "At a charge of +2 the defect can capture a hole from the valence-band top, which frees 3.85 eV. The atoms then move, by 2.4 amu^½ Å in mass-weighted distance, and give 0.74 eV to phonons, so the emission peaks at 3.11 eV. Of that relaxation, 0.36 eV is the correction for the cell's size, mostly for the ions' polarisation beyond it. The motion and its forces are only those within the cell. By the forces that set off that motion, the phonons' mean energy is 61 meV, and so the Huang–Rhys factor is 12. That makes the band 0.50 eV wide at half its height in the cold, and 0.55 eV at 300 K. The two states' parabolas cross 3.3 eV up, which is the classical barrier to capture without light. Any error in HSE06's gap passes into these energies. Stiff modes rule the phonons' mean energy, so the Huang–Rhys factor is a lower bound. The hole is taken from its band's edge, though by this method it first traps itself in this crystal, by 0.74 eV, which would lower the zero-phonon line by as much. In our tests in GaN, this method's emission peaks were 0.15 to 0.9 eV too low.", "Where La has a partly filled d or f shell, its levels are less sure, since r²SCAN misplaces such a shell. Much of the conduction-band bottom lies on La, whose 4f levels r²SCAN misplaces, so the defect's levels are less sure than usual.", "O₂ is taken as no richer than at 1000 K and 1 bar, and all else is at 0 K. With the Fermi level less than 3.07 eV above the valence-band top its energy is below zero, so it would form until it had pushed the Fermi level back. No growth is in equilibrium with so unstable a crystal. Its own atoms' chemical potentials are on average 0.10 eV higher than those that are used, and one element's may be many times that, which would shift the formation energies, but not the levels.", "The size correction reaches 2.5 eV, so the energy at a charge of +3 is less sure. Each charge's spin was chosen at a k-point that splits degenerate levels, and in PBEsol unless another came close there, so a higher one may be the true one. Only its likeliest places were calculated, so a lower one may have been missed. Only the nearest neighbours are listed, so longer bonds may be left out. HSE06 often makes so wide a gap too narrow, by a few tenths of an eV or, in the widest, by over 2 eV, so levels may lie further from one edge or both than is given, and one just inside the true gap may be missed. The edges' error also passes into the formation energies of charged states, and of those with a shallow or localised carrier.", "The remaining notes are on the crystal's structure and ground state.", "The crystal lies 156 meV per atom above another structure of this formula, a measured one (COD 2002248) in space group Fd-3m."], "on_the_method": {"known_error": "This sort of defect wasn't checked systematically, but donors' levels deeper than 0.1 eV were 0.4 eV from measured ones on average, and anion vacancies' 0.6 eV; formation energies were 0.5 eV off for Schottky and Frenkel pairs, nearly all in halides, and a like calculation of neutral oxygen vacancies was 0.8 eV off."}}, "run_times": {"this_property": ["Our DFT code, r²SCAN single point (11 atoms, 48 k-points): 8 s on 4 vCPUs (AMD EPYC).", "Our DFT code, HSE06 single point with band energies (11 atoms, 30 k-points, bands at 3 k-points): 62 s on 16 vCPUs (AMD EPYC).", "Our DFT code, r²SCAN single point with band energies (11 atoms, 80 k-points, bands at 4 k-points): 9 s on 4 vCPUs (AMD EPYC).", "Our DFT code, r²SCAN DFPT Γ-point phonons, permittivity and Born charges with their ground state (11 atoms, 48 k-points, further k-points of its own for the field's response): 24 s on 16 vCPUs (AMD EPYC).", "pydefect, finite-size charge corrections, 27 runs: 2 to 3 s each on 4 vCPUs (AMD EPYC), summing to 61 s.", "Its runs, timed or not, include those on the perfect crystal, and any on an element, but not those behind its hull of competing phases."]}}